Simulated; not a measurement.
{"formula": "Ca6Rh2Au", "space_group": "Immm", "property": "Bader charges", "method": {"name": "r²SCAN, with Bader's analysis of the density", "program": "our DFT code", "known_error": "In our tests on over 100 crystals, our DFT code's and VASP's mean charges of an element differed by 0.01 e in the median, and by about 0.3 e at most, in perchlorates, where our DFT code's match a calculation with all the electrons."}, "notes": ["Sites are numbered by element in the order of the structure's list, and are given only where an element's atoms differ by 0.05 e or more.", "A Bader charge is not an oxidation state: in a salt it's usually smaller, and in an alloy it also counts how the atoms share the space.", "Our own script averages the atoms' charges, and gives any maximum of the density on a bond between two like atoms of a non-metal or metalloid to those atoms.", "The values leave out spin–orbit coupling."], "caution": "Some of these results are doubtful; see the notes after them.", "values": {"mean_charges_e": null}, "structure": {"cell": {"a": 9.568, "b": 9.569, "c": 10.673}, "sites": [["Ca", "8l", 0, 0.3058, 0.2453], ["Ca", "8m", 0.1764, 0, 0.1596], ["Ca", "8n", 0.2848, 0.3231, 0], ["Rh", "4g", 0, 0.1914, 0], ["Rh", "4i", 0, 0, 0.3759], ["Au", "2b", 0, 0.5, 0.5], ["Au", "2d", 0.5, 0, 0.5]], "relaxed_in": "r²SCAN", "starting_structure": "a calculated one from the Alexandria database"}, "ground_state": {"method": "r²SCAN", "program": "our DFT code", "energy_above_hull_meV_per_atom": 45, "magnetic_order": "ferromagnetic"}, "notes_on_the_results": {"notes": ["A run for this analysis departs from the ground state's: a moment differs by 0.43 μB. So one of the two isn't converged, or they are in different states. For that reason its figures, which follow, don't count as the crystal's values.", "Bader charges, in e, as each element's mean: Ca +1.16, Rh −2.39 and Au −2.19.", "Where an element's atoms differ, their charges by site are: Ca1 +1.09, Ca2 +1.16, Ca3 +1.23, Rh1 −2.26, Rh2 −2.51, Au1 −2.66 and Au2 −1.73.", "The atoms' regions have mean volumes, in Å³, of: Ca 18.1, Rh 42.6 and Au 50.6.", "The remaining notes are on the crystal's structure and ground state.", "DFT often gives a metal weak moments that the real one lacks, so this one's may not be real."]}, "run_times": {"this_property": ["Our DFT code, r²SCAN single point with Bader charges, 2 runs (18 atoms, 192 k-points, spin-polarised): 1.7 to 1.9 min each on 16 vCPUs (AMD EPYC)."]}}